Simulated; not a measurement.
{"step": "Si–H → H in one of that atom's back bonds", "site": "a dangling bond on Si, backed by three Si", "place": "0.6 Å into the Si from interface 1, the upper (001) face of Si under HfO₂", "stack": "HfO₂ on Si(001)", "series": ["H that leaves one passivated site, to end in a back bond (at H111, a dangling bond on Si, backed by three Si) in a stack of HfO₂ on Si(001), by the charge", "the step X–H → H in one of that atom's back bonds (X is the site's own atom), at the dangling bonds in a stack of HfO₂ on Si(001)"], "model": "The clean cell has 237 atoms and is 10.9 × 10.9 Å in the plane. It repeats 17 Å of Si and 14 Å of amorphous HfO₂, with no vacuum. The cell is a periodic stack of 17 Å of Si(001), at its own r²SCAN lattice in the plane, and 14 Å of amorphous HfO₂, of about 10.0 g/cm³. The channel's two faces have 24 Si–O and 4 Si–H bonds, and 2 Si–Si between their own atoms. The film has just enough oxygen to close every shell. The learned potentials NEP89 and PET-MAD melted the film and cooled it over about 160 ps, with restraints that kept the faces' chosen bonds, the layers and a small dipole, and kept it from crystallising. It was chosen from several such quenches for a clean gap and a weak field in the channel, in r²SCAN. r²SCAN made and undid 24 defects in it, to let it settle, and relaxed its atoms and its period. A real interface has many local structures, and this is only one model.", "method": "Plane-wave PAW DFT in our DFT code, with waves that fade out about a cutoff of 510 eV and end at 561, the one k-point (¼, ¼, ¼) and 0.01 eV of Gaussian smearing. A model of springs sketched routes for this step, with its possible partners and the sides from which they meet. A learned potential followed those, and proposed 2 routes. The meta-GGA r²SCAN took a single point at each one's top, and relaxed the ends of each, with all atoms free in a fixed lattice. It ran a climbing-image nudged elastic band of five inner images on 1 of them. The screened hybrid HSE06 then relaxed that route's ends and band again. The values in the double range-separated hybrid HISS are single points on HSE06's structures. The values in the GGA RPBE are single points on r²SCAN's structures. The periodic images of each stage's fitted dipole are removed by this study's own model of layered dielectrics. Every functional's start, top and end were solved with a search for lower electronic states. This is one step at one site of one model, and another mechanism can be lower. The energies have no vibrations, tunnelling or temperature.", "known_errors": "Against 10 measured activation energies of H₂'s reaction with dangling bonds and of the H's loss, with zero-point terms, HSE06 was 0.35 eV off on average (16% of their size). That missed our marks, but beat predicting no change between like cases. The others' mean misses were: HISS 0.36 eV (17%), r²SCAN 0.39 eV (18%). At the Si and Ge of a channel, its barriers counted from H₂ in the gas were on average 0.33 eV too low (21%), and its energies to free an H atom 0.48 eV too high (18%). Some of the measured barriers count from H₂ dissolved in the oxide, which could move that first error by 0.1 eV (6%) either way. Those are all in Si, SiGe, SiC or SiO₂, and no other material's, passivant's or step's energy was checked. In 162 cases drawn at random, a wider search from another seed found a top over 0.1 eV lower in r²SCAN for 11, by up to 1.05 eV (65% of its barrier). In 124 cases, VASP's r²SCAN barrier on the same structures differed by 0.01 eV on average (0.9%).", "conventions": "The reaction energy is the end's less the start's. Each is this route's own local minimum, with the reactants or the products side by side, and their lowest form can lie well under it. Atoms keep their numbers in the clean stack, but for added ones and the site's own H, which follow those, and z runs across the layers. Each near atom is given in one periodic image, so a bond may cross the cell's edge. An IAO charge is an atom's charge in our DFT code's intrinsic atomic orbitals.", "bonds_in_HSE06": {"broken": ["Si99–Si100"], "formed": ["Si99–H238"]}, "barrier_eV": {"HSE06": 1.5, "HISS": 1.64, "r²SCAN": 1.41, "RPBE": 1.35}, "reverse_barrier_eV": {"HSE06": 0.11, "HISS": 0.16, "r²SCAN": 0.09, "RPBE": 0.06}, "reaction_energy_eV": {"HSE06": 1.39, "HISS": 1.48, "r²SCAN": 1.32, "RPBE": 1.29}, "agreement_of_the_functionals": {"spread_of_the_barrier": "0.29 eV, or 19% of HSE06's barrier", "all_give_the_reaction_energy_one_sign": true}, "paths": {"HSE06": {"distance_along_it_angstrom": [0.0, 0.42, 0.89, 1.34, 1.78, 2.19, 2.52], "uncorrected_energy_eV": [0.0, 0.06, 0.41, 1.17, 1.5, 1.42, 1.39], "lengths_angstrom": {"Si99–Si100": [2.4, 2.38, 2.4, 2.68, 2.99, 3.2, 3.29], "Si99–H238": [3.15, 2.95, 2.5, 2.15, 1.9, 1.71, 1.65]}}, "r²SCAN": {"distance_along_it_angstrom": [0.0, 0.45, 0.86, 1.3, 1.75, 2.1, 2.46], "uncorrected_energy_eV": [0.0, 0.07, 0.39, 1.11, 1.41, 1.36, 1.32], "lengths_angstrom": {"Si99–Si100": [2.4, 2.38, 2.42, 2.72, 3.02, 3.19, 3.29], "Si99–H238": [3.15, 2.92, 2.51, 2.19, 1.93, 1.75, 1.67]}}}, "hydrogen's_vibrations_in_r²SCAN": {"moving_atoms_with_all_others_held": ["H238"], "harmonic_modes_per_cm": {"start": [573, 588, 2209], "top": ["286i", 611, 1918], "end": [579, 596, 1647]}, "zero_point_energy_to_add_eV": {"barrier": {"H": -0.052, "D": -0.037}, "reverse_barrier": {"H": -0.018, "D": -0.013}, "reaction_energy": {"H": -0.034, "D": -0.024}}}, "rates": {"about": "Estimates as (kT/h) exp(−barrier/kT), with any zero-point term above, and with no entropy or tunnelling. They are for atoms that already lie as at that end, so the supply of a reactant isn't in them. A barrier under 0.15 eV has none, nor has a path with no top between its ends, or an end that is held or that lies over a dip. The isotope ratio is from the harmonic partition functions of the modes above. An error of 0.1 eV is a factor of 18 at 125 °C, and of 6 at 400 °C.", "forward at 125 °C": {"log10_per_second": {"HSE06": -5.4, "HISS": -7.2, "r²SCAN": -4.3, "RPBE": -3.5}, "spread_in_decades": 3.7, "rate_over_that_with_D_for_every_moving_H": 1.8}, "forward at 400 °C": {"log10_per_second": {"HSE06": 2.3, "HISS": 1.3, "r²SCAN": 3.0, "RPBE": 3.4}, "spread_in_decades": 2.1, "rate_over_that_with_D_for_every_moving_H": 1.6}}, "electrons_in_HSE06": {"gap of Si, eV": 1.13, "start": {"iao_charges": {"H238": -0.07, "Si100": 0.05, "Si99": 0.63}}, "top": {"iao_charges": {"H238": -0.06, "Si100": -0.1, "Si99": 0.74}, "localised orbitals over the valence edge of Si": [{"eV": -0.23, "spin": "both", "filling": 1.0, "largest_shares": {"Si100": 0.16, "H238": 0.04, "Si99": 0.04, "Si91": 0.03}}]}, "end": {"iao_charges": {"H238": -0.14, "Si100": -0.04, "Si99": 0.82}, "localised orbitals over the valence edge of Si": [{"eV": -0.36, "spin": "both", "filling": 1.0, "largest_shares": {"Si100": 0.24, "Si91": 0.06, "Si92": 0.05, "H238": 0.04}}]}}, "ends_in_HSE06": {"start": [{"atom": "H238", "bonds_angstrom": {"Si100": 1.479}}, {"atom": "Si100", "bonds_angstrom": {"H238": 1.479, "Si91": 2.344, "Si92": 2.364, "Si99": 2.404}, "bond_angles_degrees": [106.0, 107.4, 108.6, 108.7, 111.8, 114.0]}, {"atom": "Si99", "bonds_angstrom": {"O110": 1.613, "Si89": 2.352, "Si96": 2.366, "Si100": 2.404}, "bond_angles_degrees": [102.4, 104.3, 108.4, 111.2, 112.5, 117.0]}], "end": [{"atom": "H238", "bonds_angstrom": {"Si99": 1.655, "Si100": 1.669}, "bond_angles_degrees": [163.5]}, {"atom": "Si100", "bonds_angstrom": {"H238": 1.669, "Si91": 2.358, "Si92": 2.396}, "bond_angles_degrees": [93.9, 94.7, 107.1]}, {"atom": "Si99", "bonds_angstrom": {"O110": 1.588, "H238": 1.655, "Si89": 2.338, "Si96": 2.353}, "bond_angles_degrees": [98.9, 103.3, 106.8, 112.1, 113.0, 120.3]}]}, "near_atoms_in_HSE06_angstrom": {"start": {"H238": [0.79, 0.93, 0.43], "Si100": [0.59, 0.5, -0.97], "Si99": [-1.06, -1.25, -0.9], "O110": [-1.42, -1.69, 0.6], "Si91": [-0.28, 2.31, -2.19], "Si92": [2.53, -0.39, -1.99], "O192": [2.52, 0.79, 1.97], "Si96": [-2.81, -0.34, -2.21], "Si89": [-0.08, -3.02, -2.1], "O164": [0.29, 3.19, 1.93], "O157": [-2.17, 1.64, 2.71], "Hf146": [-2.16, -2.25, 2.36], "O106": [-3.1, 2.38, -0.41], "O210": [0.13, 0.54, 3.97], "Hf182": [1.95, -0.48, 3.54], "Si84": [1.25, -1.7, -3.53], "Si83": [-1.59, 1.04, -3.66], "Si97": [-1.96, 3.49, -1.05], "Hf224": [2.29, 2.9, 2.1], "Si103": [3.75, -1.91, -0.51], "Si98": [1.52, -4.15, -0.73], "O112": [3.61, 2.8, 0.35], "Hf154": [4.59, 0.89, 1.43], "Si82": [1.15, 3.75, -3.42], "Si81": [-1.52, -4.38, -3.45]}, "top, those over 0.1 Å from the start": {"H238": [0.0, 0.0, 0.0], "Si100": [0.96, 0.91, -0.78]}, "end, those over 0.1 Å from the start": {"H238": [-0.12, -0.18, -0.56], "Si100": [1.02, 1.03, -0.68], "Si99": [-1.2, -1.38, -0.91], "O110": [-1.55, -1.84, 0.57]}}, "other_routes_in_r²SCAN": ["Its end relaxed to the start's bonds, or most of the way."], "run_times": ["r²SCAN relaxation in our DFT code (237 atoms): 120 s on 16 vCPUs (AMD EPYC).", "r²SCAN single point with a search for lower states in our DFT code, 4 runs (237 atoms): 243 to 754 s each on 16 vCPUs (AMD EPYC, Intel Xeon, Intel Xeon 6975P-C).", "sketches of the reaction's routes from a model of springs: 5 s on 2 vCPUs (AMD EPYC).", "searches for saddles and their ends with a learned potential, and not DFT (237 atoms): 14 s on one shared H100.", "r²SCAN single point in our DFT code, 2 runs (237 atoms): 66 to 100 s each on 16 vCPUs (AMD EPYC, Intel Xeon).", "r²SCAN relaxation of a reaction's end in our DFT code, 4 runs (237 atoms): 182 to 744 s each on 16 vCPUs (Intel Xeon).", "r²SCAN elastic band in our DFT code (237 atoms): 2,539 s on 16 vCPUs (Intel Xeon).", "HSE06 relaxation in our DFT code (237 atoms): 712 s on 16 vCPUs (AMD EPYC).", "HSE06 single point with a search for lower states in our DFT code (237 atoms): 1,194 s on 32 vCPUs (AMD EPYC).", "HSE06 relaxation of a reaction's end in our DFT code, 2 runs (237 atoms): 580 to 1,350 s each on 16 vCPUs (AMD EPYC, Intel Xeon).", "HSE06 elastic band in our DFT code (237 atoms): 3,572 s on 32 vCPUs (AMD EPYC).", "HSE06 single point with a search for lower states in our DFT code, 3 runs (237 atoms): 63 to 64 s each on one H100.", "HISS single point with a search for lower states in our DFT code, 3 runs (237 atoms): 79 to 82 s each on one H100.", "HISS single point with a search for lower states in our DFT code (237 atoms): 1,365 s on 32 vCPUs (AMD EPYC).", "RPBE single point with a search for lower states in our DFT code, 4 runs (237 atoms): 135 to 220 s each on 16 vCPUs (AMD EPYC, Intel Xeon 6975P-C).", "r²SCAN displacements of hydrogen in our DFT code, 3 runs (237 atoms): 321 to 623 s each on 16 vCPUs (AMD EPYC, Intel Xeon, Intel Xeon 6975P-C)."]}